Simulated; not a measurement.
{"formula": "La2Ir3PtAl4", "space_group": "P-4m2", "property": "surface energy and work function", "of": {"face": "(1 0 0)", "terminations": ["LaIr2Al2, with LaIrPtAl2 at 2.12 Å beneath it as cut", "LaIrPtAl2, with LaIr2Al2 at 2.12 Å beneath it as cut"]}, "method": {"name": "r²SCAN on a slab", "program": "dft", "known_error": "In our r²SCAN tests, work functions were 0.2 eV too low on average and up to 0.7 (37 faces of 16 crystals), and five elements' mean surface energies within 21% of measurement; compounds' are untested."}, "notes": ["The surface stress is rough: in our test on one face of a metal, it went from 0.8 to 1.9 N/m with the mesh and the thickness.", "The cut breaks 13.4 La–Al (3.28 to 3.39 Å), 11.2 La–Ir (3.24 to 3.37 Å), 6.7 Ir–Al (2.49 to 2.55 Å), 4.5 Al–Al (3.00 Å), 4.5 Ir–Pt (3.00 Å), 2.2 La–Pt (3.37 Å) and 2.2 Pt–Al (2.49 Å) bonds per nm², for the two new faces together.", "The slab's two sides differ, so its energy and stress are their means, and any pair of numbers is in the order of the terminations.", "The slab is bare and stoichiometric. A learned potential (PET-OMat) chose its cut and starting positions, from which r²SCAN relaxed it, with its middle held. A reconstruction may have been missed, and no other thickness was tried.", "The values leave out spin–orbit coupling."], "values": {"mean_surface_energy_J_per_m2": 1.52, "work_function_eV": [3.78, 3.89], "mean_tensile_surface_stress_averaged_over_directions_N_per_m": 1.9, "outer_atoms_move_out_from_slab_middle_A": [{"La": 0.08, "Ir": -0.15, "Al": {"least": -0.13, "greatest": 0.33}}, {"La": -0.12, "Ir": -0.13, "Pt": -0.15, "Al": {"least": -0.1, "greatest": 0.24}}]}, "structure": {"cell": {"a": 4.24, "c": 10.544}, "sites": [["La", "2g", 0, 0.5, 0.2487], ["Ir", "1a", 0, 0, 0], ["Ir", "2g", 0, 0.5, 0.6339], ["Pt", "1b", 0.5, 0.5, 0], ["Al", "1c", 0.5, 0.5, 0.5], ["Al", "1d", 0, 0, 0.5], ["Al", "2g", 0, 0.5, 0.8769]], "relaxed_in": "r²SCAN", "starting_structure": "a calculated one from the Alexandria database", "slab": {"atoms": 30, "thickness_A": 12.7, "surface_cell": {"a": 4.24, "b": 10.54, "gamma": 90.0}}}, "ground_state": {"method": "r²SCAN", "program": "dft", "energy_above_hull_meV_per_atom": 33, "magnetic_order": "none"}, "run_times": {"this_property": ["The learned potential PET-OMat, first guess at the structure, which DFT may not use (10 atoms): 9 s on 4 vCPUs (AMD EPYC).", "The learned potential PET-OMat, screening and relaxations of candidate slabs, 3 runs (at most 112 atoms): from 28 s (1 face) to 5.5 min (13 faces) on 16 vCPUs, summing to 6.5 min.", "r²SCAN relaxation in a fixed cell, 3 runs (cell with vacuum): from 16 s (10 atoms, 81 k-points, 4 steps) to 2.6 min (40 atoms, 21 k-points, 7 steps) on 16 vCPUs (Intel Xeon), summing to 4.5 min.", "r²SCAN single point, 5 runs: from 6 s (10 atoms, 1,183 k-points) to 1.7 min (40 atoms, 50 k-points, cell with vacuum) on 16 vCPUs, summing to 5.4 min.", "r²SCAN single point (10 atoms, 169 k-points, cell with vacuum): 55 s on 4 vCPUs (Intel Xeon).", "Together these used 4.4 vCPU-hours.", "These runs were for 3 cuts of its faces together."]}}